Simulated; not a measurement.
{"step": "H2* → 2 H*", "covered_by": "dmpd*, 3 in the cell, or 1.8 a nm²", "abbreviations": {"dmpd": "2,4-dimethylpentadienyl, C7H11"}, "face": "Ru(10-15)", "about": "Part of a network of reactions for the thermal atomic layer deposition of Ru on itself. The slab was cut from the crystal at rev-vdW-DF2's lattice (a = 2.711, c = 4.276 Å), and is 7.2 Å thick, with its lowest 50% of atoms held. It has narrow (0001) terraces, between steps of both close-packed sorts. In rev-vdW-DF2's tests of this slab with Cl, CO and an adatom, a finer k-mesh than the energies' moved an energy of adsorption by up to 0.01 eV (0.6%), a wider cell (where the site was the same) by 0.01 eV (0.6%), and more held layers by 0.13 eV (7.0%), where the percentages are of those energies' mean size.", "method": "Plane-wave PAW DFT in our DFT code. rev-vdW-DF2 made the structures and vibrations, from starts that learned potentials proposed, and r²SCAN+rVV10, optB88-vdW and RPBE are single points on those structures. optB88-vdW is close kin to rev-vdW-DF2, so their agreement shows little. RPBE has no dispersion, so it binds large fragments too weakly, to the slab and to each other. A star marks what is adsorbed. Energies are electronic, with no zero-point energy unless they say so. PET-MAD ran with D3 dispersion. The slab is Ru100, with its lowest 50 atoms held, in a cell of 1.69 nm² by 25 Å, with a dipole correction. Its k-mesh is 2×2 shifted for structures and 2×2 shifted for energies, which are extrapolated from a Gaussian smearing of 0.2 eV. Each energy had a search for lower electronic states. rev-vdW-DF2's also tested for a magnet, and the other methods have spin only where it found one. In a bond or a structure the slab's atoms are marked (s) and the layer's (l), and z is from the slab's highest atom under the layer alone. Atoms count as bonded within 1.22 times the sum of their covalent radii plus 0.1 Å, and hollows of different stacking aren't told apart. Wavenumbers are with the slab held still, so by the reduced mass the stretch of a bond to one of its atoms is too low, by up to about half where that atom is much the lighter. The layer is held still too, so the stretch of a heavy atom's bond to one of its light atoms can be several times too low. The layer's copies are spectators, and whatever the equation names is added to them. Every structure has that same count, which stay whole on the slab but are arranged anew, and its energy is taken against the layer alone, as its own search arranged it, which needn't be the lowest way. What is added can squeeze the spectators into the rest of a small cell, which can cost more than on a wide face at this coverage. Only a metal atom that is added, bare or in a complex, may bond to spectators, and not if one of its ligands is their like. Any other bond to one counts as another species, and so as another step. Whether such a layer would form, or last at a process's temperature, isn't tested here. Each reactant and product is at its lowest found, in a cell of its own with the whole layer. But H2* was sought by landing the free molecule, so a lower form may lie behind a barrier. A path may pass through such a form, and the values still count from the given one.", "the_layer_alone_in_rev-vdW-DF2": {"copies_by_their_bonds": {"C to 1 Ru (×4); C to 2 Ru; H to 1 Ru": 1, "C to 1 Ru (×4)": 1, "C to 1 Ru (×2); C to 2 Ru (×3)": 1}}, "search": "The learned potential PET-MAD began 18 scans and 40 guesses with the bonds half made, tried tops in 64 further arrangements of the spectators, and refined the lowest. DFT tried 3 of its lowest paths, and a lower one may exist. Moves between sites, of the spectators too, are taken to be faster than the step.", "known_errors": ["Against 15 barriers of small molecules on Ru, Rh, Ir and NiAl, derived from measurements (three are those of functionals that match molecular beams, one of them RPBE), the mean absolute error was 0.41 eV (46% of the mean size) in rev-vdW-DF2, 0.50 (55%) in r²SCAN+rVV10, 0.35 (39%) in optB88-vdW and 0.16 (18%) in RPBE. On average rev-vdW-DF2 put the 7 from the gas 0.56 eV (77%) too low, the 5 splittings on the surface 0.29 eV (31%) too low and the 3 recombinations 0.28 eV (22%) too high. In rev-vdW-DF2, 29 differences between them of over 0.2 eV (0.87 on average) were 58% off, and 86% had the right sign. So rev-vdW-DF2 missed our pass mark (0.2 eV and 25%, with differences under 50% off and 85% right in sign). RPBE met it. Trends between faces are barely tested. No measured case had a halogen, a precursor or a large ligand, or was on Mo or a silicide.", "That check is of clean faces. Among spectators only two values were checked, water's binding among O on Ru and CO's barrier to burning among O on Rh (with 0.44 of a layer, against the measured 0.5), and the mean absolute error was 0.18 eV (20% of the mean size) in rev-vdW-DF2, 0.33 (37%) in r²SCAN+rVV10, 0.18 (21%) in optB88-vdW and 0.27 (30%) in RPBE. These are too few for a pass.", "A lower arrangement may exist. A fragment that is no step's reactant has seldom had such a start.", "Of 161 random states and tops on covered faces, a search twice as long from another seed found one lower by over 0.1 eV for 29 (18%), by 1.12 eV at most, and only a higher one for 25. It found one for 1 of the 2 that had none.", "In 14 random cases with no spin in the narrower cells, VASP's r²SCAN+rVV10 gave the saddles' heights over their two ends within 0.008 eV of this program's on average (1.0% of their mean size), and 0.04 eV at worst."], "outcome": "The top is a saddle that was converged on DFT's forces, with a negative curvature along its mode. DFT relaxations from its two sides gave the structures before and after it. Those could stop at 0.05 eV/Å, so either may be a shelf and no true minimum.", "top_above_the_reactants_eV": {"covered": {"rev-vdW-DF2": 0.0, "r²SCAN+rVV10": -0.01, "optB88-vdW": 0.01, "RPBE": 0.0, "range": "0.02 eV, of values near zero (0.02 eV without RPBE)"}, "clean": {"rev-vdW-DF2": 0.11, "r²SCAN+rVV10": 0.07, "optB88-vdW": 0.12, "RPBE": 0.13}}, "top_above_the_free_molecule_eV": {"covered": {"rev-vdW-DF2": -0.54, "r²SCAN+rVV10": -0.72, "optB88-vdW": -0.47, "RPBE": -0.31, "range": "0.41 eV, 80% of their mean size (0.25 eV without RPBE)", "signs": "agree"}, "clean": {"rev-vdW-DF2": -0.5, "r²SCAN+rVV10": -0.69, "optB88-vdW": -0.42, "RPBE": -0.28}}, "top_above_the_products_eV": {"covered": {"rev-vdW-DF2": 0.76, "r²SCAN+rVV10": 0.84, "optB88-vdW": 0.87, "RPBE": 0.85, "range": "0.11 eV, 13% of their mean size (0.11 eV without RPBE)"}, "clean": {"rev-vdW-DF2": 0.78, "r²SCAN+rVV10": 0.82, "optB88-vdW": 0.79, "RPBE": 0.77}}, "reaction_energy_eV": {"covered": {"rev-vdW-DF2": -0.75, "r²SCAN+rVV10": -0.85, "optB88-vdW": -0.86, "RPBE": -0.85, "range": "0.11 eV, 13% of their mean size (0.11 eV without RPBE)", "signs": "agree"}, "clean": {"rev-vdW-DF2": -0.68, "r²SCAN+rVV10": -0.75, "optB88-vdW": -0.67, "RPBE": -0.64}}, "rise_of_the_top_from_the_clean_face_eV": {"rev-vdW-DF2": -0.04, "r²SCAN+rVV10": -0.02, "optB88-vdW": -0.04, "RPBE": -0.03, "range": "0.02 eV, of values near zero (0.02 eV without RPBE)", "signs": "too near zero to tell"}, "rates": {"about": "By transition-state theory, at kT/h over the highest in free energy of the top and the two sides, with no tunnelling, diffusion or count of equivalent paths. Where two fragments meet, a constant is per site, and is to be multiplied by both coverages. The adsorbate's atoms vibrate harmonically on a rigid slab, with imaginary modes and those under 50 cm⁻¹ raised to that, which understates the entropy of what is loosely bound. They leave out the layer's own vibrations and the entropy of its arrangements.", "°C": [200, 300, 400], "forward": {"rev-vdW-DF2_zero_point_change_to_the_top_eV": -0.04, "rev-vdW-DF2_prefactor_over_the_top_at_300_°C_per_s": "5.6e+12", "log10_rate_constant_per_s": {"rev-vdW-DF2": [13.0, 13.1, 13.0], "r²SCAN+rVV10": [13.0, 13.1, 13.1], "optB88-vdW": [13.0, 13.0, 13.0], "RPBE": [13.0, 13.0, 13.0], "range": [0.0, 0.1, 0.1], "range_without_RPBE": [0.0, 0.1, 0.1]}}, "backward": {"rev-vdW-DF2_zero_point_change_to_the_top_eV": -0.02, "rev-vdW-DF2_prefactor_over_the_top_at_300_°C_per_s": "2.2e+13", "log10_rate_constant_per_s": {"rev-vdW-DF2": [5.3, 6.9, 7.9], "r²SCAN+rVV10": [4.4, 6.1, 7.3], "optB88-vdW": [4.2, 5.9, 7.1], "RPBE": [4.4, 6.1, 7.2], "range": [1.1, 1.0, 0.8], "range_without_RPBE": [1.1, 1.0, 0.8]}}, "from_the_gas": {"about": "Of an ideal gas that is trapped at every collision, and then either leaves or takes this step, on 15 sites a nm². It assumes a free way to where the path begins, which may be a ready hole in the layer, so the real chance may be orders of magnitude lower.", "collisions_per_site_and_s_at_10_Pa": [57000.0, 52000.0, 48000.0], "log10_chance_per_collision_if_the_way_in_is_free": {"rev-vdW-DF2": [0.0, 0.0, 0.0], "r²SCAN+rVV10": [0.0, 0.0, 0.0], "optB88-vdW": [0.0, 0.0, 0.0], "RPBE": [0.0, 0.0, -0.1], "range": [0.0, 0.0, 0.1], "range_without_RPBE": [0.0, 0.0, 0.0]}}}, "in_rev-vdW-DF2": {"apart": {"H2*": "H to 1 Ru (×2)", "H*": "H to 3 Ru"}, "along_the_path": {"before": {"eV_against_the_top_on_the_structures_mesh": 0.0, "parting_H1–H2_Å": 0.95, "bonded": "H to 1 Ru (×2)"}, "top": {"eV_against_the_top_on_the_structures_mesh": 0.0, "parting_H1–H2_Å": 1.01, "bonded": "H to 1 Ru (×2)"}, "after": {"eV_against_the_top_on_the_structures_mesh": -0.66, "parting_H1–H2_Å": 2.78, "bonded": "H to 3 Ru; H to 2 Ru"}}, "at_the_top": {"bonds_to_the_slab_Å": {"H1–Ru(s)": [1.71], "H2–Ru(s)": [1.71]}, "bader_charge_e": -0.15, "bader_charges_e": {"H1": -0.08, "H2": -0.07}, "work_function_eV": {"the_layer_alone": 3.78, "with_it": 3.76}, "wavenumbers_cm-1": "243i 269 366 491 1782 1873", "to_the_nearest_spectators_Å": ["H2–H(l) 2.77", "H2–H(l) 2.92", "H2–H(l) 4.08"], "structure_Å": "H1 0.00 0.00 1.60; H2 0.37 -0.94 1.49; Ru(s) -0.23 -0.45 -0.03; H(l) 1.49 -3.37 2.19; H(l) 3.04 0.24 1.36; H(l) -3.11 -2.95 2.17"}}, "notes": ["Some of the clean face's values are from a cell of another width."], "doubts": ["The barrier to getting through the layer from the gas has no estimate here, and may be what limits this step.", "Some of these results are doubtful; see the notes after them."], "notes_on_the_results": {"doubts": ["In rev-vdW-DF2 2 of 5 starts of H2* didn't stay as they were. The lowest of those became 2 H*, 0.60 eV below the given state, which may be short-lived.", "On PET-MAD 9 of 56 starts of H2* broke up, so it may split where it reaches the slab, as most of those starts put it in a ready hole in the layer. Its state is only the lowest that stayed whole.", "On PET-MAD 29 of 40 starts of H2* on the clean face broke up, so it may split as it lands. Its state is only the lowest that stayed whole."]}, "run_times": ["a search for a fragment's layers with the learned potential PET-MAD (190 atoms): 2,740 s on 16 vCPUs (AMD EPYC).", "anneals by molecular dynamics, and relaxations with a learned potential, and not DFT (154 atoms): 133 s on one shared H100.", "relaxations with a learned potential, and not DFT (154 atoms): 3 s on one shared H100.", "rev-vdW-DF2 relaxation of a slab in our DFT code, 4 runs (154 atoms): 447 to 1,398 s each on 16 vCPUs (AMD EPYC).", "rev-vdW-DF2 single point on a slab in our DFT code, with a search for lower electronic states, 3 runs (154 to 156 atoms): 149 to 861 s each on 16 vCPUs (AMD EPYC, Intel Xeon).", "a search for a fragment's poses with the learned potential PET-MAD (102 atoms): 306 s on 16 vCPUs (AMD EPYC).", "a search for a step's saddles with the learned potential PET-MAD, 2 runs (102 to 156 atoms): 1,386 to 1,635 s each on 16 vCPUs (AMD EPYC).", "a search for a fragment's poses among spectators with the learned potential PET-MAD (156 atoms): 1,771 s on 16 vCPUs (Intel Xeon).", "rev-vdW-DF2 search for a saddle and its ends in our DFT code, with the learned potential PET-MAD choosing the steps (156 atoms): 2,677 s on 16 vCPUs (AMD EPYC).", "r²SCAN+rVV10 single point on a slab in our DFT code, with a search for lower electronic states, 2 runs (154 to 156 atoms): 357 to 422 s each on 16 vCPUs (AMD EPYC).", "optB88-vdW single point on a slab in our DFT code, with a search for lower electronic states, 2 runs (154 to 156 atoms): 111 to 172 s each on 16 vCPUs (AMD EPYC, Intel Xeon).", "RPBE single point on a slab in our DFT code, with a search for lower electronic states, 2 runs (154 to 156 atoms): 56 to 90 s each on 16 vCPUs (AMD EPYC).", "rev-vdW-DF2 force constants of an adsorbate by finite differences in our DFT code (156 atoms): 486 s on 16 vCPUs (AMD EPYC)."]}